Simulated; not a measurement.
{"formula": "Ba13Sn8Si6As22", "space_group": "I-42m", "property": "point defect", "of": {"defect": "Mn on Sn's site"}, "method": {"name": "HSE06 supercell at one k-point, with the atoms held where r²SCAN+rVV10 left them after a search in PBEsol, and corrected for its size", "program": "VASP 6.6.1, with our DFT code for the band gap and the permittivities, and pydefect 0.10.1 for the correction", "known_error": "Twelve levels of V to Ni in five semiconductors, none an oxide or halide, lay 0.2 eV too near the valence band on average and up to 0.75."}, "notes": ["Charges from +3 to −1 were calculated, in a supercell of 49 atoms whose images lie 12.3 Å apart. There, at one mean-value k-point, away from Γ, VASP relaxed 28 defect structures with PBEsol, and then, with r²SCAN+rVV10, the best at each charge that the defect held. A relaxation stops, often at its first step in the second functional, once it is predicted to gain under 4 meV more in the first or 8 meV in the second, and that gain is counted. One that runs out of steps may have up to 50 meV left. The size correction (after Kumagai and Oba) uses a static permittivity taken as 20 to 23 by axis. In our DFT code's perturbation theory with r²SCAN a polar vibration is too near zero in frequency to fix the permittivity, and that vibration is taken as real and very soft.", "Where Mn has a partly filled d or f shell, its levels are less sure, since its structures and spins come from semilocal functionals, and a hybrid too can misplace such a shell.", "Only the nearest neighbours are listed, so longer bonds may be left out."], "caution": "The crystal's structure or ground state is in some doubt; see the notes after the results.", "values": {"host_band_gap_eV": 1.18, "stable_charges": [0], "transition_levels": []}, "structure": {"cell": {"a": 14.488, "c": 13.624}, "sites": [["Ba", "2a", 0, 0, 0], ["Ba", "8i", 0.1675, 0.1675, 0.326], ["Ba", "16j", 0.1255, 0.367, 0.5844], ["Sn", "16j", 0.0497, 0.2279, 0.8334], ["Si", "4d", 0, 0.5, 0.25], ["Si", "8i", 0.0846, 0.0846, 0.5994], ["As", "4e", 0, 0, 0.2844], ["As", "8g", 0.1868, 0, 0.5], ["As", "8i", 0.1695, 0.1695, 0.9738], ["As", "8i", 0.1791, 0.1791, 0.6981], ["As", "16j", 0.0922, 0.3982, 0.3444]], "relaxed_in": "r²SCAN+rVV10", "starting_structure": "a measured one from the Crystallography Open Database"}, "ground_state": {"method": "r²SCAN+rVV10", "program": "our DFT code", "energy_above_hull_meV_per_atom": 0, "magnetic_order": "none"}, "notes_on_the_results": {"notes": ["VASP then ran HSE06 on two of the defect's structures and on the perfect cell, with the atoms held. Those are the states that were stable in r²SCAN or might become so, with any other spin that lay lowest in PBEsol but that neither of the two could hold, and the hybrid hasn't tested any other charge. The valence-band top is the perfect cell's highest level, moved by r²SCAN's step from its k-point to the true top, and the gap of 1.2 eV is HSE06's by our DFT code. These values leave out spin–orbit coupling, which narrows the ground state's gap by 0.02 eV.", "The defect is neutral at every Fermi level, with no level found in the gap. No positive state was found to be stable in the gap. No negative state was found to be stable in the gap.", "Counting from the valence-band top, the study from r²SCAN+rVV10's energies, in the same gap, has no level in the gap.", "At a charge of 0, with five unpaired electrons and 97% of the atoms' spin on one Mn, it has 3 As at 2.45 to 2.50 Å, where Sn had 3 As at 2.72 Å, and lies 0.6 Å off the site.", "In HSE06 some of the charge is in a band at a charge of +3, so that state is left out.", "The remaining notes are on the crystal's structure and ground state.", "At its size, the gap in r²SCAN+rVV10 is typically 20 to 40% too narrow, by our tests, and can be under half the real one."]}, "run_times": {"this_property": ["Our DFT code, r²SCAN single point (49 atoms, 2×2×2 k-mesh): 42 s on 4 vCPUs (AMD EPYC).", "Our DFT code, r²SCAN single point (49 atoms, 3×3×3 k-mesh): 23 s on 16 vCPUs (AMD EPYC).", "Our DFT code, r²SCAN single point with band energies, 4 runs (49 atoms): from 41 s (3×3×3 k-mesh, bands at 4 k-points) to 87 s (2×2×2 k-mesh, bands at 30 k-points) on 16 vCPUs, summing to 4.3 min.", "Our DFT code, HSE06 single point with band energies (49 atoms, 4 k-points, bands at 1 k-point): 15 min on 32 vCPUs (Intel Xeon).", "Our DFT code, r²SCAN DFPT Γ-point phonons, permittivity and Born charges with their ground state (49 atoms, 3×3×3 k-mesh, further k-points of its own for the field's response): 40 min on 16 vCPUs (Intel Xeon).", "Our DFT code, r²SCAN DFPT Γ-point phonons with their ground state (49 atoms, 4×4×4 k-mesh): 44 min on 16 vCPUs (Intel Xeon).", "pydefect, finite-size charge corrections, 30 runs: 1 to 3 s each on 4 vCPUs (AMD EPYC), summing to 60 s.", "Its runs, timed or not, include those on the perfect crystal, and the semilocal search for the defect's structures."]}}